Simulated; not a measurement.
{"formula": "Na4CrTi3S8", "space_group": "R3m", "property": "Bader charges", "method": {"name": "r²SCAN, with Bader's analysis of the density", "program": "our DFT code", "known_error": "In our tests on over 100 crystals, our DFT code's and VASP's mean charges of an element differed by 0.01 e in the median, and by about 0.3 e at most, in perchlorates, where our DFT code's match a calculation with all the electrons."}, "notes": ["Sites are numbered by element in the order of the structure's list, and are given only where an element's atoms differ by 0.05 e or more.", "A Bader charge is not an oxidation state: in a salt it's usually smaller, and in an alloy it also counts how the atoms share the space.", "Our own script averages the atoms' charges, and gives any maximum of the density on a bond between two like atoms of a non-metal or metalloid to those atoms.", "The remaining notes are on the crystal's structure and ground state.", "r²SCAN can choose the wrong magnetic order, or give one to a crystal that really has none."], "caution": "The crystal's structure or ground state is in some doubt; see the notes after the results.", "values": {"mean_charges_e": {"Na": 0.86, "Cr": 1.43, "Ti": 1.73, "S": -1.26}, "charges_of_unlike_sites_e": {"S1": -1.29, "S2": -1.33, "S3": -1.25, "S4": -1.23}, "mean_basin_volumes_Å3": {"Na": 8.8, "Cr": 9.9, "Ti": 9.7, "S": 27.2}}, "structure": {"cell": {"a": 7.156, "c": 19.735}, "sites": [["Na", "3a", 0, 0, 0], ["Na", "9b", 0.1597, 0.8403, 0.3279], ["Cr", "3a", 0, 0, 0.4962], ["Ti", "9b", 0.154, 0.846, 0.8292], ["S", "3a", 0, 0, 0.2275], ["S", "3a", 0, 0, 0.7519], ["S", "9b", 0.1641, 0.8359, 0.5674], ["S", "9b", 0.1698, 0.8302, 0.095]], "relaxed_in": "r²SCAN", "starting_structure": "a calculated one from the Alexandria database"}, "ground_state": {"method": "r²SCAN", "program": "our DFT code", "energy_above_hull_meV_per_atom": 12, "magnetic_order": "ferrimagnetic"}, "notes_on_the_results": {"notes": ["The remaining notes are on the crystal's structure and ground state.", "The crystal's relaxation began in space group R-3m with 16 atoms in the primitive cell, and didn't keep that symmetry.", "Against the structure on which the magnetic orders were first compared, the lowest one's relaxation shifts atoms by up to 0.16 Å.", "Calculated moments can open a gap as narrow as this crystal's in one that is really a metal, as r²SCAN's do in TaSe₂, though a real gap may also be wider."]}, "run_times": {"this_property": ["Our DFT code, r²SCAN single point with Bader charges (32 atoms, 72 k-points, spin-polarised): 3.0 min on 16 vCPUs (Intel Xeon)."]}}